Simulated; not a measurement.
{"formula": "Dy2Ni3B6", "space_group": "Cmmm", "property": "surface energy and work function", "of": {"face": "(2 2 1)", "termination": "2 B, with B at 0.13 Å beneath it as cut"}, "method": {"name": "r²SCAN on a slab", "program": "our DFT code", "known_error": "In our r²SCAN tests, work functions were 0.2 eV too low on average and up to 0.7 (37 faces of 16 crystals), and five elements' mean surface energies within 21% of measurement; compounds' are untested."}, "notes": ["The surface stress is rough: in our test on one face of a metal, it went from 0.8 to 1.9 N/m with the mesh and the thickness.", "The cut breaks 23.1 Dy–B (2.72 to 2.75 Å), 15.4 Ni–B (2.12 to 2.22 Å), 11.6 Dy–Ni (2.86 to 2.94 Å), 3.9 B–B (1.74 Å), 3.9 Dy–Dy (3.46 Å) and 3.9 Ni–Ni (2.45 Å) bonds per nm², for the two new faces together.", "The slab is bare and stoichiometric. A learned potential (PET-OMat) chose its cut and starting positions, from which r²SCAN relaxed it. A reconstruction may have been missed, and no other thickness was tried.", "The remaining notes are on the crystal's structure and ground state.", "Dy is calculated as trivalent, with its 4f electrons held in the core, so their moment and levels are left out. Its PAW file is pslibrary's, regenerated with an added f projector that was set by agreement with VASP."], "caution": "Some of these results are doubtful; see the notes after them.", "structure": {"cell": {"a": 7.694, "b": 8.627, "c": 3.455}, "sites": [["Dy", "4i", 0, 0.2249, 0], ["Ni", "2c", 0.5, 0, 0.5], ["Ni", "4g", 0.2736, 0, 0], ["B", "4h", 0.1133, 0, 0.5], ["B", "8q", 0.2344, 0.3508, 0.5]], "relaxed_in": "r²SCAN", "starting_structure": "a calculated one from the Materials Project", "slab": {"atoms": 55, "thickness_A": 11.0, "surface_cell": {"a": 5.78, "b": 9.01, "gamma": 85.8}}}, "values": {"surface_energy_J_per_m2": 1.96, "work_function_eV": 4.07, "tensile_surface_stress_averaged_over_directions_N_per_m": 2.0, "outer_atoms_move_out_from_slab_middle_A": {"B": -0.17}}, "ground_state": {"method": "r²SCAN", "program": "our DFT code", "energy_above_hull_meV_per_atom": 4, "magnetic_order_without_4f_moments": "ferromagnetic", "kind_of_order_is_decided_in_this_method": false}, "notes_on_the_results": {"notes": ["The slab loses the crystal's weak moments, of up to 0.29 μB, so its energy is counted from the crystal without them. A run can lose moments even where they would lower its energy, so a slab with moments may be lower.", "The remaining notes are on the crystal's structure and ground state.", "The magnetic order is undecided, since the lowest states are too close to rank with confidence. DFT often gives a metal weak moments, outside its 4f shells, that the real one lacks, so this one's may not be real. In the real crystal, ordered 4f spins can induce such weak moments, and set their order."]}, "run_times": {"this_property": ["The learned potential PET-OMat, first guess at the structure, which DFT may not use (11 atoms): 9 s on 4 vCPUs (AMD EPYC).", "The learned potential PET-OMat, screening and relaxations of candidate slabs, 3 runs (at most 96 atoms): from 61 s (1 face) to 4.8 min (13 faces) on 16 vCPUs (AMD EPYC), summing to 6.9 min.", "Our DFT code, r²SCAN relaxation in a fixed cell, 5 runs (spin-polarised, cell with vacuum): from 71 s (22 atoms, 77 k-points, 7 steps) to 4.1 min (66 atoms, 30 k-points, 6 steps) on 16 vCPUs (Intel Xeon), summing to 13 min.", "Our DFT code, r²SCAN single point, 9 runs: from 43 s (11 atoms, 2,048 k-points, spin-polarised) to 9.6 min (66 atoms, 64 k-points, spin-polarised, cell with vacuum) on 16 vCPUs (Intel Xeon), summing to 24 min.", "Together these used 12 vCPU-hours.", "These runs were for 4 cuts of its faces together."]}}